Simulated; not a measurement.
{"formula": "Li2LaPuSe4", "space_group": "P2/m", "property": "band gap", "method": {"name": "HSE06, without phonons or spin–orbit coupling", "program": "dft", "known_error": "We have no test on such magnets, and in our tests on four magnetic dioxides of actinides HSE06 missed the measured gap by 0.3 eV on average."}, "notes": ["Whether the gap is direct is judged in the zone of the magnetic cell, which is twice as large as the crystal's primitive cell and folds its bands.", "Spin–orbit coupling, which is left out, splits a partly filled f shell, and may change this gap markedly.", "The remaining notes are on the crystal's structure and ground state.", "A partly filled 5f shell has several states in r²SCAN, and a calculation can end in one that is up to 0.1 eV per atom above the lowest, with another gap and another ranking of the magnetic orders.", "r²SCAN puts the filled 5f levels of plutonium too high and the empty ones too low, so the real gap may be much wider than r²SCAN's.", "r²SCAN+rVV10 can choose the wrong magnetic order, or give one to a crystal that really has none."], "caution": "The crystal's structure or ground state is in some doubt; see the notes after the results.", "values": {"band_gap_eV": 2.2, "gap_type": "direct", "least_direct_gap_eV": 2.2, "band_gap_with_spin_orbit_eV": null}, "structure": {"cell": {"a": 6.87, "b": 4.214, "c": 7.325, "beta": 110.67}, "sites": [["Li", "1a", 0, 0, 0], ["Li", "1f", 0, 0.5, 0.5], ["La", "1e", 0.5, 0.5, 0], ["Pu", "1g", 0.5, 0, 0.5], ["Se", "2m", 0.2386, 0, 0.7407], ["Se", "2n", 0.2423, 0.5, 0.2538]], "relaxed_in": "r²SCAN+rVV10", "starting_structure": "a calculated one from the Alexandria database"}, "ground_state": {"method": "r²SCAN+rVV10", "program": "dft", "energy_above_hull_meV_per_atom": 28, "band_gap_eV": 0.88, "band_gap_with_spin_orbit_eV": 0.76, "magnetic_order": "antiferromagnetic", "kind_of_order_is_decided_in_this_method": false}, "notes_on_the_results": {"notes": ["HSE06 was started in more than one way, since it can stay in whichever state of an open shell it begins with.", "The run that is given began from a filling of the orbitals that a search in PBEsol+U had found, with a U on the d or f orbitals in its semilocal first stage alone.", "It ends 0.8 meV per atom below the state that HSE06 reaches from r²SCAN+rVV10's moments alone, on the same structure.", "Another state of the electrons lies only 0.8 meV per atom above this one in HSE06, and has a gap of about 2.0 eV, so the result hangs on a very small difference in energy.", "HSE06 with spin–orbit coupling isn't set up here for magnets. The change that the coupling makes in r²SCAN+rVV10 would leave a gap of 2.08 eV, but what it does to this partly filled shell there needn't hold in HSE06.", "The remaining notes are on the crystal's structure and ground state.", "The ground state's moments on plutonium are the spins alone, without the orbital moments that spin–orbit coupling brings. The real moments on plutonium, and their order, may be quite different, or they may vanish.", "The magnetic order is undecided, since the lowest states are too close to rank with confidence.", "The gap depends on the order: in r²SCAN+rVV10 and on the same k-points, another state, with a net moment of 5.0 μB per formula unit, has a gap that is 0.18 eV narrower."]}, "run_times": {"this_property": ["HSE06 single point with band energies (16 atoms, 30 k-points, bands at 8 k-points, spin-polarised): 24 min on 16 vCPUs (Intel Xeon).", "HSE06 single point with band energies (16 atoms, 30 k-points, bands at 8 k-points, spin-polarised): 9.8 min on 32 vCPUs (Intel Xeon).", "PBEsol+U single point, 2 runs (16 atoms, 8 k-points, spin-polarised): 15 to 46 s each on 4 vCPUs (Intel Xeon).", "PBEsol+U search for the lowest filling of the orbitals (16 atoms, 8 k-points, spin-polarised, light settings): 2.1 min on 4 vCPUs (Intel Xeon).", "Together these used 12 vCPU-hours."]}}